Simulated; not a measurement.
{"formula": "GdSi", "space_group": "Pnma", "property": "relaxed structure and ground state", "method": {"name": "LAK", "program": "VASP 6.6.1", "in_general": "The crystal is relaxed with density functional theory in VASP, a plane-wave PAW code, using LAK, a meta-GGA functional, with spin. DFT starts from a learned potential's guess (PET-MAD or PET-OMat) where that lies near the starting structure, and from the starting structure too where the guess goes far. A few collinear magnetic orders are tried wherever a moment survives, and the relaxation keeps the starting symmetry unless such an order lowers it. All this is at 0 K, for perfectly ordered crystals, without zero-point energy, spin–orbit coupling, a Hubbard U or long-range dispersion forces. VASP gives the energies, forces and stresses, and our own optimiser moves the atoms and the cell, with the stress corrected for the finite cutoff."}, "caution": "Some of these results are doubtful; see the notes after them.", "values": {"volume_Å3_per_atom": 22.78, "density_g_per_cm3": 6.75, "formation_energy_eV_per_atom": -0.714, "band_gap_eV": 0.0, "magnetic_order": "antiferromagnetic", "net_spin_moment_μB_per_formula_unit": 0.0, "largest_atomic_spin_moment_μB": 7.15}, "structure": {"cell": {"a": 8.089, "b": 3.882, "c": 5.805}, "sites": [["Gd", "4c", 0.1786, 0.25, 0.1136], ["Si", "4c", 0.0366, 0.25, 0.623]], "relaxed_in": "LAK", "starting_structure": "a measured one from the Crystallography Open Database", "before_relaxation": {"space_group": "Pnma", "cell": {"a": 7.973, "b": 3.858, "c": 5.753}, "sites": [["Gd", "4c", 0.1791, 0.25, 0.1143], ["Si", "4c", 0.0371, 0.25, 0.6269]]}}, "measured": ["Measured at an unlisted temperature: a = 7.973 Å, b = 3.858 Å and c = 5.753 Å (Nagaki and Simon, Acta Crystallographica C, 1990; COD 9007791). The relaxed volume is 3.0% larger. In the measured cell, the relaxed fractional coordinates put every atom within 0.03 Å of its measured place."], "notes_on_the_results": {"notes": ["Relaxed GdSi: space group Pnma, 8 atoms in the primitive cell, 22.78 Å³ per atom, 6.75 g/cm³", "Neighbours: Gd has 7 Si at 3.01 to 3.20 Å and 6 Gd (4 at 3.68 and 2 at 3.72 Å). Si has 2 Si at 2.48 Å (103° apart) and 7 Gd at 3.01 to 3.20 Å.", "Formation energy: −0.714 eV per atom, from ferromagnetic hcp Gd (space group P6_3/mmc) and Si (space group Fd-3m).", "Magnetism: antiferromagnetic, with no net moment. Spins are opposed in half of the Gd–Gd pairs at 3.68 Å and in half at 3.72 Å. The moments within atomic spheres, whose radii are about 0.4 of each atom's shortest bond and so grow with it, are Gd ±7.15 μB.", "This is the lowest state found from 14 collinear starts. On the structure relaxed from parallel spins, rougher runs with fewer k-points give the states these energies in meV per Gd, by the share of Gd–Gd pairs that are opposed: half at 3.68 Å, none at 3.72 Å, 2/3 at 5.81 Å and half at 5.84 Å, −3.9; this order (half at 3.68 Å, half at 3.72 Å, none at 5.81 Å and all at 5.84 Å), −3.0; half at 3.68 Å, 1/4 at 3.72 Å, half at 5.81 Å and 3/4 at 5.84 Å, −2.8; none at 3.68 Å, all at 3.72 Å, 2/3 at 5.81 Å and all at 5.84 Å, −1.5; parallel, 0; all at 3.68 Å, none at 3.72 Å, 2/3 at 5.81 Å and all at 5.84 Å, +16.2. With each relaxed and with the full k-points, this state lies 7.4 meV per Gd below parallel spins. The order that is lowest in the list has no final run to set against this one, so the pattern of the opposed spins is in doubt. The list leaves out further states, from −0.4 up.", "Band gap (LAK): none, so it is a metal. The density of states at the Fermi level, averaged over about 0.1 eV, is 0.32 per eV per atom."], "on_the_method": {"caveats": ["The order that is lowest in the list has no final run to set against this one, so the pattern of the opposed spins is in doubt."]}}, "run_times": {"this_calculation": ["VASP, LAK single point, 9 runs (8 atoms, spin-polarised, light settings): from 2.4 min (36 k-points) to 8.2 min (120 k-points) on 4 vCPUs (AMD EPYC), summing to 60 min.", "VASP, LAK single point, 15 runs (spin-polarised): from 3.2 min (8 atoms, 256 k-points) to 18 min (16 atoms, 128 k-points) on 16 vCPUs, summing to 2.4 h.", "The learned potential PET-OMat, finite-difference Hessian to precondition DFT's relaxation, 6 runs: from 8 s to 10 s (both of those: 8 atoms) on 4 vCPUs (Intel Xeon), summing to 53 s.", "VASP, LAK relaxation, 5 runs (spin-polarised): from 10 min (8 atoms, 108 k-points, 4 steps) to 40 min (16 atoms, 54 k-points, 11 steps) on 16 vCPUs (AMD EPYC), summing to 2.0 h.", "VASP, LAK relaxation (16 atoms, 128 k-points, spin-polarised, 4 steps): 33 min on 32 vCPUs (Intel Xeon).", "VASP, LAK single point with band energies (16 atoms, 128 k-points, bands at 127 k-points, spin-polarised): 28 min on 32 vCPUs (Intel Xeon).", "Together these used 108 vCPU-hours."]}}